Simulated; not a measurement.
{"defect": "a vacancy of N", "passivant": "H", "place": "3.9 Å into the GaN from interface 1, the Ga face, (0001), of GaN under Si₃N₄", "stack": "Si₃N₄ on the polar faces of GaN", "series": ["the passivants of one N vacancy (at N104, a vacancy of N) in a stack of Si₃N₄ on the polar faces of GaN, by the passivant", "H at the N vacancy of GaN in a stack of Si₃N₄ on the polar faces of GaN, by its depth at interface 1, the Ga face, (0001), of GaN under Si₃N₄", "H, at the vacancy that N104 leaves in a stack of Si₃N₄ on the polar faces of Al₀.₂₅Ga₀.₇₅N, and in stacks of the same bonding, by the channel's share of Al"], "model": "The clean cell has 292 atoms and is 11.5 × 11.5 Å in the plane. It repeats 12 Å of GaN and 11 Å of amorphous Si₃N₄, with no vacuum. In the plane the GaN has r²SCAN's lattice constant (a = 3.184 Å). The film is one small network of about 3.0 g/cm³, which stands in for the glass. 10% of its atoms are H, which its band edges and permittivity leave out. Interface 1 has 13 Ga–N bonds to the film. Interface 2 has seven N–Si bonds to the film, with three threefold N atoms left unbonded to it. Both faces' bonding was chosen by counting electrons, to fill every bond and to offset the crystal's polarisation. In r²SCAN the highest filled level, which lies mostly on N in the film, is 0.4 eV over the channel's valence edge. The cell has one twofold N atom, five fourfold N atoms and one fivefold Si atom. The cell is one of 48 networks that were annealed by switching bonds under a model of springs, with 21 H atoms on chosen sorts of site. The learned potential PET-MAD relaxed the lowest, and r²SCAN chose among eight for a low energy, a clean gap, a small field in the channel and a usual density. The cell was aged until 47 anneals and pushes with PET-MAD proposed nothing that r²SCAN put 0.01 eV lower. r²SCAN then relaxed its atoms and its period. A real interface has many local structures, and this is only one.", "method": "Plane-wave PAW DFT in our DFT code, with waves that fade out about a cutoff of 510 eV and end at 561, the one k-point (¼, ¼, ¼) and 0.01 eV of Gaussian smearing. The meta-GGA r²SCAN and the screened hybrid HSE06 each relaxed all the atoms, at a fixed lattice. The learned potential PET-MAD, which knows no charge, relaxed 86 starts of the bare defect and 40 with the passivant, and proposed their forms. Rough neutral single points, and then the relaxed states' orbitals, suggested which charges could be stable with the Fermi level between about 0.0 and 3.5 eV on HSE06's scale below. No charge past ±4 was tried, nor past ±2 in a cell that differs from the clean one only by an O atom or an added H. r²SCAN relaxed the likeliest forms, and any that were built by rule, with the charge +3, +2, +1, 0, −1, −2, −3 or −4 when bare and +2, +1, 0, −1, −2, −3 or −4 with the passivant. In each charge that the bare defect or the passivated one held, it also relaxed any new form among the lowest two that another learned potential found from those forms and 32 or more distortions. For the bare and the passivated defect that search had two rounds, whose starts and forms are counted together, repeats included. The second had more and other distortions, and handed up to twice as many forms to r²SCAN. HSE06 relaxed the lowest of them, and further starts. Each charge's lowest state was then solved again with a free spin and a search for lower electronic states. A charge counts only if it stays at the defect, and its periodic images are removed by this study's own solution of Komsa and Pasquarello's model for layered dielectrics. The single points are only of the charges that HSE06 holds. So small a cell can't show a shallow level. A layer's band edges are calculated apart, in the same functional on a k-mesh, and lined up by the potential at its inner atoms. They are the bulk material's, and lack a thin layer's confinement, though a monolayer's are those of the lone sheet. A crystal's have r²SCAN's shift from spin–orbit coupling, which nothing else has, and a glass's lie in the tails of its bands. No energy has vibrations or temperature.", "known_errors": "Against 10 measured activation energies of H₂'s reaction with dangling bonds and of the H's loss, with zero-point terms, HSE06 was 0.35 eV off on average (16% of their size). That missed our marks, but beat predicting no change between like cases. The others' mean misses were: HISS 0.36 eV (17%), r²SCAN 0.39 eV (18%). At the Si and Ge of a channel, its barriers counted from H₂ in the gas were on average 0.33 eV too low (21%), and its energies to free an H atom 0.48 eV too high (18%). Some of the measured barriers count from H₂ dissolved in the oxide, which could move that first error by 0.1 eV (6%) either way. Those are all in Si, SiGe, SiC or SiO₂, and no other material's, passivant's or step's energy was checked. r²SCAN's anharmonic X–H stretches were on average 2.6% from 12 measured ones, some of them on free surfaces. That failed our check, as it did no better between like cases than predicting no change. Against 10 measured levels of dangling bonds at Si and SiC under SiO₂, HSE06 was 0.58 eV off on average (28% of the gap). That failed our check, as it did no better between like cases than predicting no change. On Si its +1/0 levels were on average 0.31 eV too low (28%), and its 0/−1 levels 0.13 eV too high (12%). On SiC those of a C adatom over a second-layer C, which may not be the measured centre, were 2.01 eV too high (62%). On the hollow site, which was tried afterwards, its +1/0 level was 0.43 eV too low (13%), and its 0/−1 level 0.92 eV too high (28%). Against 46 measured levels of main-group defects in bulk crystals, placed in the middle of such stacks' channels, HSE06 gave a value for 43, and was 0.13 eV off on average (7% of the gap). That missed our marks, but beat predicting no change between like cases. Against 24 measured levels of transition metals placed likewise, HSE06 was 0.18 eV off on average (13% of the gap). That passed our check. Against 9 measured levels in insulators, which are less surely assigned, HSE06 gave a value for 7, and was 0.54 eV off on average (8% of the insulator's calculated gap), mostly too low. That missed our marks, but beat predicting no change between like cases. Against 36 measured valence offsets at insulators, HSE06 was 0.73 eV off on average (36% of their size), mostly too low. That missed our marks, but beat predicting no change between like cases. HSE06's isotropic hyperfine couplings were a median of 22% from 9 measured ones. That missed our marks, but beat predicting no change between like cases. This stack's HSE06 barrier for holes from amorphous Si₃N₄ into GaN, at its (0001) face, is 0.10 eV (23%) over the median of 4 laboratories' measurements, which span 1.6 eV. This stack's HSE06 barrier for holes from GaN into amorphous Si₃N₄, at its (000-1) face, is 0.51 eV (11% of the latter layer's calculated gap) under the median of 2 laboratories' measurements. At the nitride's K centre (a dangling bond on Si with three N behind it), HSE06 had the neutral's spin on that Si, as measured, at 6 of 6 sites, and the measured negative U at 2 of 6 sites (with no value at 1). The mean of its two levels was 1.22 eV too low (27% of the gap). This is no independent check. A 4×4 k-mesh moved r²SCAN's formation energies of seven defects by up to 0.03 eV (about 1%) in a stack on Si that is 12 Å wide, and a Si vacancy's by 0.18 eV (about 5%) in one of 11 Å. The search for forms had one round unless the method says two, and it can miss a lower one, above all in a glass. After one round, a harder search put some charge over 0.1 eV lower in r²SCAN in 18 of 70 random defects, by 0.55 eV on average (19% of those formation energies) and up to 1.3. After two, a third round did so in 8 of 50 others, by 0.47 eV on average (23% of those formation energies) and up to 1.0. A state with fewer than two unpaired electrons had our DFT code's light search for lower electronic states, and its standard one lowered none of 180 such states. In 139 defects, VASP's r²SCAN levels on the same structures differed by 0.02 eV on average (0.8% of the first layer's HSE06 gap). In 73 cases drawn at random, a wider search from another seed found a passivated form over 0.1 eV lower in r²SCAN for 21, by up to 3.44 eV (74% of its binding energy). In 69 cases, VASP's r²SCAN binding energy on the same structures differed by 0.03 eV on average (0.5%).", "notes": ["In HSE06's charge +2 the passivant is beyond a covalent bond's length from every atom of the stack.", "The lone interstitial: In HSE06's charge +1 it brings the new bonds N5–Ga50 and N65–H293.", "In HSE06 the valence band of amorphous Si₃N₄ reaches into the gap of GaN, to 0.56 eV, so a level or a Fermi level under that lies in that band.", "With the passivant: At a level outside the gap of GaN, one of the two charges would in time give its carrier to those bands. It stays at the defect here, since this thin cell's gap is wider or its own atoms hold it."], "conventions": "Edges, levels and orbitals count from each functional's own valence edge of GaN, where that layer comes nearest to the bare defect, though a lone interstitial inside that layer counts from the edge at its own place. A built-in field makes that edge vary with depth, which moves any energy that changes the charge. A binding energy is what it takes to remove the passivant, and a reaction energy is negative where passivation gives energy off. An energy at an edge or at mid-gap has the Fermi level there in GaN, and each defect in its lowest held charge. Atoms keep their numbers in the clean stack, added ones follow those, and z runs across the layers. Each near atom is at its periodic image nearest the defect, so a bond may cross the cell's edge. An IAO charge is an atom's charge in our DFT code's intrinsic atomic orbitals.", "band_edges_eV": {"HSE06": {"GaN": {"valence": 0.0, "conduction": 3.21}, "amorphous Si₃N₄": {"valence": 0.56, "conduction": 5.0}}, "HISS": {"GaN": {"valence": 0.0, "conduction": 4.06}, "amorphous Si₃N₄": {"valence": 0.45, "conduction": 5.73}}, "TASK": {"GaN": {"valence": 0.0, "conduction": 3.11}, "amorphous Si₃N₄": {"valence": 0.64, "conduction": 5.15}}, "r²SCAN": {"GaN": {"valence": 0.0, "conduction": 2.36}, "amorphous Si₃N₄": {"valence": 0.61, "conduction": 4.16}}, "G₀W₀ from HSE06, in the bulk crystal, on HSE06's scale, with no like correction to the defect's levels": {"known_error": "G₀W₀'s edges aren't shown to be better than the hybrids'. It has no vertex terms or vibrations, its gap of Si is 1.41 eV, or 26% over the 1.12 measured at room temperature, and a start from r²SCAN made seven crystals' gaps 6 to 15% narrower.", "GaN": {"valence": -0.8, "conduction": 3.11}}}, "binding_energy_eV": {"against a free H atom": {"with both in charge +2": {"HSE06": 3.32, "HISS": 3.45, "r²SCAN": 3.37}, "with both in charge +1": {"HSE06": 1.39, "HISS": 1.46, "r²SCAN": 1.56}, "with both in charge 0": {"HSE06": 2.41, "HISS": 2.52, "r²SCAN": 2.48}, "with both in charge −1": {"HSE06": 1.8, "HISS": 1.91, "r²SCAN": 1.93}, "at the valence edge": {"HSE06": 2.81, "HISS": 2.54, "r²SCAN": 3.28}, "at mid-gap": {"HSE06": 2.13, "HISS": 2.26, "r²SCAN": 2.1}, "at the conduction edge": {"HSE06": 2.31, "HISS": 2.11, "r²SCAN": 2.48}}, "against interstitial H, as found at one place 4.9 Å into the GaN": {"at the valence edge, where HSE06 gives that the charge +1": {"HSE06": -0.91, "r²SCAN": 0.14}, "at mid-gap, where HSE06 gives that the charge +1": {"HSE06": 0.02, "r²SCAN": 0.14}, "at the conduction edge, where HSE06 gives that the charge +1": {"HSE06": 1.8, "r²SCAN": 1.71}}}, "reaction_energy_at_mid-gap_eV": {"exchanging atoms with H₂ molecules": {"HSE06": 0.13, "HISS": 0.0, "r²SCAN": 0.24}}, "effect on the gap of GaN": {"bare, it has a deep level in the gap; with the passivant, it has a deep level in the gap": ["HSE06", "HISS", "TASK", "r²SCAN"]}, "lowest_held_charges_as_the_Fermi_level_rises_through_that_gap": {"bare": {"HSE06": ["+3", "+1", "0", "−1"], "HISS": ["+3", "+1", "0", "−1"], "TASK": ["+1", "0", "−1"], "r²SCAN": ["+1", "0"]}, "passivated": {"HSE06": ["+2", "0"], "HISS": ["+2", "0"], "TASK": ["+2", "0"], "r²SCAN": ["+2", "0"]}}, "charge_transition_levels_eV": {"bare": {"+3/+2, which are never the lowest together in HSE06": {"HSE06": 0.51, "HISS": 0.91, "TASK": 0.04, "r²SCAN": -0.06}, "+3/+1": {"HSE06": 0.47, "HISS": 0.87, "TASK": -0.05, "r²SCAN": -0.08}, "+2/+1, which are never the lowest together in HSE06": {"HSE06": 0.42, "HISS": 0.83, "TASK": -0.14, "r²SCAN": -0.09}, "+1/0": {"HSE06": 2.82, "HISS": 3.34, "TASK": 2.37, "r²SCAN": 2.16}, "0/−1": {"HSE06": 3.1, "HISS": 3.64, "TASK": 2.68, "r²SCAN": 2.51}}, "passivated": {"+2/+1, which are never the lowest together in HSE06": {"HSE06": 2.35, "HISS": 2.83, "TASK": 1.97, "r²SCAN": 1.71}, "+2/0": {"HSE06": 2.07, "HISS": 2.55, "TASK": 1.64, "r²SCAN": 1.48}, "+1/0, which are never the lowest together in HSE06": {"HSE06": 1.8, "HISS": 2.27, "TASK": 1.32, "r²SCAN": 1.24}, "0/−1": {"HSE06": 3.71, "HISS": 4.25, "TASK": 3.39, "r²SCAN": 3.06}}}, "agreement_of_the_functionals": {"spread_of_the_binding_energy_at_mid-gap": "0.16 eV, or 8% of HSE06's binding energy", "all_give_the_reaction_with_the_elements_one_sign": false}, "bare_at_mid-gap_in_HSE06": [{"charge": "+1", "net_spin_moment_mu_B": 0, "atoms": [{"atom": "Ga108", "bonds_angstrom": {"N123": 1.917, "N96": 1.926, "N103": 1.942}, "bond_angles_degrees": [106.7, 108.8, 110.4], "iao_charge": 0.66, "iao_charge_in_the_clean_stack": 0.85}, {"atom": "Ga118", "bonds_angstrom": {"N133": 1.91, "N102": 1.933, "N101": 1.934}, "bond_angles_degrees": [106.5, 109.6, 110.6], "iao_charge": 0.67, "iao_charge_in_the_clean_stack": 0.85}, {"atom": "Ga89", "bonds_angstrom": {"N73": 1.931, "N63": 1.932, "N75": 1.932}, "bond_angles_degrees": [109.2, 109.9, 110.0], "iao_charge": 0.68, "iao_charge_in_the_clean_stack": 0.85}, {"atom": "Ga120", "bonds_angstrom": {"N97": 1.898, "N105": 1.905, "N135": 1.951}, "bond_angles_degrees": [112.7, 116.3, 116.5], "iao_charge": 0.8, "iao_charge_in_the_clean_stack": 0.85}], "distances_across_the_defect_angstrom": {"Ga118–Ga89": 3.06, "Ga108–Ga89": 3.07, "Ga108–Ga118": 3.13, "Ga108–Ga120": 3.37, "Ga118–Ga120": 3.39, "Ga89–Ga120": 3.49}, "largest_move_of_a_host_atom_angstrom": {"within 5 Å": 0.23, "beyond": 0.03}, "localised_orbitals": [{"eV": -0.18, "spin": "both", "filling": 1.0, "share_on_the_near_atoms": 0.38, "largest_shares": {"Ga89": 0.06, "Ga108": 0.06, "Ga118": 0.06, "N243": 0.04}}, {"eV": 3.25, "spin": "both", "filling": 0.0, "share_on_the_near_atoms": 0.71, "largest_shares": {"Ga120": 0.26, "Ga89": 0.09, "N135": 0.07, "Ga118": 0.05}}, {"eV": 3.73, "spin": "both", "filling": 0.0, "share_on_the_near_atoms": 0.51, "largest_shares": {"Ga118": 0.14, "Ga108": 0.08, "Ga89": 0.06, "N96": 0.03}}, {"eV": 3.85, "spin": "both", "filling": 0.0, "share_on_the_near_atoms": 0.58, "largest_shares": {"Ga108": 0.18, "Ga89": 0.09, "Ga118": 0.06, "N123": 0.04}}], "included_correction_for_periodic_images_eV": 0.11}], "passivated_in_HSE06": [{"charge": "+2", "net_spin_moment_mu_B": 0, "atoms": [{"atom": "H293", "bonds_angstrom": {}, "iao_charge": -0.17}], "largest_move_of_a_host_atom_angstrom": {"within 5 Å": 0.43, "beyond": 0.06}, "localised_orbitals": [{"eV": 3.1, "spin": "both", "filling": 0.0, "share_on_the_near_atoms": 0.59, "largest_shares": {"Ga120": 0.2, "H293": 0.13, "N135": 0.07, "N97": 0.05}}], "included_correction_for_periodic_images_eV": 0.42, "near_atoms_angstrom": {"H293": [-0.58, -0.7, -0.98], "Ga120": [0.0, 1.69, 0.05], "Ga108": [0.89, -1.87, -0.28], "Ga149": [-0.54, -0.43, 2.3], "N135": [-0.08, 1.44, 1.94], "N123": [0.77, -1.69, 1.59], "N97": [1.65, 1.79, -0.84], "Ga118": [-2.46, -1.06, -0.3], "N133": [-2.27, -0.96, 1.56], "N96": [2.55, -1.25, -0.92], "Ga111": [2.98, 0.51, -0.2], "N105": [-1.42, 2.55, -0.85], "Ga89": [-0.55, -0.52, -3.08], "N126": [2.99, 0.49, 1.74], "Ga142": [1.82, 1.78, 2.63], "Ga141": [2.53, -1.28, 2.38], "N75": [-0.11, 1.27, -3.48]}}, {"charge": "+1", "net_spin_moment_mu_B": 1, "atoms": [{"atom": "H293", "bonds_angstrom": {"Ga120": 1.683}, "iao_charge": -0.14}], "new_bonds_angstrom": {"Ga120–H293": 1.68}, "largest_move_of_a_host_atom_angstrom": {"within 5 Å": 0.26, "beyond": 0.07}, "hirshfeld_spins": {"Ga89": 0.23, "Ga118": 0.16, "Ga120": 0.08, "N73": 0.07}, "hyperfine_couplings_MHz": [{"atom": "Ga89", "isotope": "Ga-69", "isotropic": 713.6, "principal_values": [651.9, 654.1, 834.8]}, {"atom": "Ga118", "isotope": "Ga-69", "isotropic": 456.2, "principal_values": [417.4, 419.3, 531.9]}, {"atom": "Ga120", "isotope": "Ga-69", "isotropic": 370.6, "principal_values": [340.6, 341.1, 430.1]}, {"atom": "H293", "isotope": "H-1", "isotropic": 110.7, "principal_values": [100.6, 102.0, 129.4]}], "localised_orbitals": [{"eV": 1.28, "spin": "up", "filling": 1.0, "share_on_the_near_atoms": 0.7, "largest_shares": {"Ga89": 0.19, "H293": 0.16, "Ga118": 0.13, "N73": 0.07}}, {"eV": 2.68, "spin": "down", "filling": 0.0, "share_on_the_near_atoms": 0.7, "largest_shares": {"Ga89": 0.17, "H293": 0.15, "Ga118": 0.13, "Ga120": 0.05}}], "included_correction_for_periodic_images_eV": 0.11}, {"charge": "0", "net_spin_moment_mu_B": 0, "atoms": [{"atom": "H293", "bonds_angstrom": {"Ga120": 1.563, "Ga108": 1.937}, "bond_angles_degrees": [154.4], "iao_charge": -0.17}], "new_bonds_angstrom": {"Ga89–Ga118": 2.77, "Ga108–H293": 1.94, "Ga120–H293": 1.56}, "largest_move_of_a_host_atom_angstrom": {"within 5 Å": 0.36, "beyond": 0.1}, "localised_orbitals": [{"eV": 1.04, "spin": "both", "filling": 1.0, "share_on_the_near_atoms": 0.64, "largest_shares": {"Ga89": 0.18, "Ga118": 0.14, "H293": 0.13, "N73": 0.06}}], "included_correction_for_periodic_images_eV": 0.0}, {"charge": "−1", "net_spin_moment_mu_B": 1, "atoms": [{"atom": "H293", "bonds_angstrom": {"Ga120": 1.587, "Ga118": 1.831}, "bond_angles_degrees": [161.2], "iao_charge": -0.14}], "new_bonds_angstrom": {"Ga89–Ga108": 2.62, "Ga118–H293": 1.83, "Ga120–H293": 1.59}, "largest_move_of_a_host_atom_angstrom": {"within 5 Å": 0.27, "beyond": 0.12}, "hirshfeld_spins": {"Ga118": 0.23, "Ga108": 0.11, "Ga120": 0.09, "Ga89": 0.06}, "hyperfine_couplings_MHz": [{"atom": "Ga118", "isotope": "Ga-69", "isotropic": 2008.1, "principal_values": [1945.6, 1947.9, 2130.6]}, {"atom": "Ga120", "isotope": "Ga-69", "isotropic": 596.3, "principal_values": [573.9, 575.9, 639.2]}, {"atom": "Ga108", "isotope": "Ga-69", "isotropic": 499.3, "principal_values": [475.8, 481.5, 540.6]}, {"atom": "Ga89", "isotope": "Ga-69", "isotropic": -161.3, "principal_values": [-176.8, -168.6, -138.6]}], "localised_orbitals": [{"eV": 1.38, "spin": "up", "filling": 1.0, "share_on_the_near_atoms": 0.65, "largest_shares": {"Ga89": 0.18, "H293": 0.14, "Ga108": 0.13, "N63": 0.07}}, {"eV": 1.54, "spin": "down", "filling": 1.0, "share_on_the_near_atoms": 0.65, "largest_shares": {"Ga89": 0.2, "Ga108": 0.14, "H293": 0.13, "N63": 0.07}}, {"eV": 3.38, "spin": "up", "filling": 1.0, "share_on_the_near_atoms": 0.72, "largest_shares": {"Ga118": 0.18, "H293": 0.1, "Ga108": 0.1, "Ga120": 0.07}}], "included_correction_for_periodic_images_eV": 0.09}], "hydrogen's_vibrations_in_r²SCAN": {"charge": "+2", "harmonic_modes_of_its_H_with_all_other_atoms_held_per_cm": [729, 756, 773], "their_zero_point_energy_eV": {"H": 0.14, "D": 0.099}}, "higher_forms_with_the_passivant": {"charge +2": {"r²SCAN": [{"eV_higher": 1.07, "net_spin_moment_mu_B": 0, "new_bonds_angstrom": {"N103–H293": 1.01, "Ga108–Ga120": 2.73, "Ga108–H293": 1.94}, "broken_bonds_angstrom": {"N103–Ga108": 2.86}}, {"eV_higher": 1.12, "net_spin_moment_mu_B": 0, "new_bonds_angstrom": {"N133–H293": 1.02, "Ga146–H293": 1.93}, "broken_bonds_angstrom": {"N133–Ga146": 2.63}}, {"eV_higher": 1.22, "net_spin_moment_mu_B": 0, "new_bonds_angstrom": {"N105–H293": 1.01}, "broken_bonds_angstrom": {"Ga90–N105": 2.85}}, {"eV_higher": 1.45, "net_spin_moment_mu_B": 0, "new_bonds_angstrom": {"N75–H293": 1.03}, "broken_bonds_angstrom": {"Ga60–N75": 2.49}}]}, "charge +1": {"r²SCAN": [{"eV_higher": 0.9, "net_spin_moment_mu_B": 1, "new_bonds_angstrom": {"Ga89–Ga108": 2.5, "Ga108–H293": 1.94, "N123–H293": 1.01}, "broken_bonds_angstrom": {"Ga108–N123": 2.76}}, {"eV_higher": 0.99, "net_spin_moment_mu_B": 1, "new_bonds_angstrom": {"N75–H293": 1.01, "Ga89–Ga108": 2.66, "Ga89–Ga118": 2.63}, "broken_bonds_angstrom": {"N75–Ga89": 2.92}}]}, "charge 0": {"r²SCAN": [{"eV_higher": 0.36, "net_spin_moment_mu_B": 0, "new_bonds_angstrom": {"Ga89–H293": 1.66, "Ga108–Ga120": 2.74, "Ga118–H293": 1.7}}, {"eV_higher": 0.73, "net_spin_moment_mu_B": 0, "new_bonds_angstrom": {"Ga89–Ga118": 2.82, "N103–H293": 1.02, "Ga108–Ga120": 2.37}, "broken_bonds_angstrom": {"N103–Ga108": 3.06}}, {"eV_higher": 1.4, "net_spin_moment_mu_B": 0, "new_bonds_angstrom": {"Ga89–Ga118": 2.66, "N105–H293": 1.02, "Ga108–Ga120": 2.54}, "broken_bonds_angstrom": {"N105–Ga120": 3.0}}, {"eV_higher": 1.67, "net_spin_moment_mu_B": 0, "new_bonds_angstrom": {"N75–H293": 1.02, "Ga89–Ga108": 2.75, "Ga89–Ga118": 2.5, "Ga108–Ga120": 2.73}, "broken_bonds_angstrom": {"N75–Ga89": 2.93}}, {"eV_higher": 2.01, "net_spin_moment_mu_B": 0, "new_bonds_angstrom": {"Ga89–Ga118": 2.54, "Ga108–Ga120": 2.71, "N133–H293": 1.02, "Ga146–H293": 1.94}, "broken_bonds_angstrom": {"N133–Ga146": 2.58}}]}, "charge −1": {"r²SCAN": [{"eV_higher": 0.03, "net_spin_moment_mu_B": 1, "new_bonds_angstrom": {"Ga89–Ga118": 2.6, "Ga108–H293": 1.8, "Ga120–H293": 1.59}}, {"eV_higher": 0.37, "net_spin_moment_mu_B": 1, "new_bonds_angstrom": {"Ga89–H293": 1.73, "Ga108–H293": 1.6, "Ga118–Ga120": 2.71}}]}}, "charges_tried_and_not_held_with_the_passivant": {"r²SCAN": {"−3": "the charge or a change of bonds went elsewhere in the stack", "−4": "an electron lay in the stack's own empty states, wholly or in part"}}, "run_times": ["r²SCAN relaxation in our DFT code, 48 runs (291 to 293 atoms): 60 to 1,119 s each on 16 vCPUs (AMD EPYC, Intel Xeon).", "search of the defect's forms with the learned potential PET-MAD, 6 runs (291 to 293 atoms): 278 to 725 s each on 16 vCPUs (AMD EPYC, Intel Xeon).", "r²SCAN single point with a search for lower states in our DFT code, 9 runs (291 to 293 atoms): 124 to 408 s each on 16 vCPUs (AMD EPYC, Intel Xeon).", "r²SCAN rough single points on the proposed forms in our DFT code, 17 runs (291 to 293 atoms): 79 to 339 s each on 16 vCPUs (AMD EPYC, AMD EPYC 9755, AMD EPYC 9R45, Intel Xeon).", "relaxations with a learned potential, and not DFT, 25 runs (291 to 293 atoms): 4 to 17 s each on one shared H100.", "HSE06 relaxation in our DFT code, 4 runs (291 to 292 atoms): 358 to 760 s each on 16 vCPUs (AMD EPYC, Intel Xeon).", "HSE06 single point with a search for lower states in our DFT code (292 atoms): 599 s on 32 vCPUs (AMD EPYC).", "HSE06 relaxation in our DFT code, 2 runs (291 atoms): 398 to 418 s each on 32 vCPUs (AMD EPYC).", "HSE06 relaxation in our DFT code (291 atoms): 30 s on one H200.", "HSE06 single point with a search for lower states in our DFT code, 5 runs (291 atoms): 35 to 48 s each on one H200.", "HISS single point with a search for lower states in our DFT code, 5 runs (291 atoms): 50 to 70 s each on one H200.", "HISS single point with a search for lower states in our DFT code (292 atoms): 620 s on 32 vCPUs (AMD EPYC).", "TASK single point with a search for lower states in our DFT code, 6 runs (291 to 292 atoms): 135 to 567 s each on 16 vCPUs (AMD EPYC, Intel Xeon).", "r²SCAN relaxation in our DFT code, 42 runs (292 to 293 atoms): 12 to 46 s each on one H100.", "r²SCAN single point with a search for lower states in our DFT code, 4 runs (292 atoms): 12 to 27 s each on one H100.", "HSE06 relaxation in our DFT code, 9 runs (292 to 293 atoms): 17 to 34 s each on one H100.", "HSE06 single point with a search for lower states in our DFT code, 7 runs (292 to 293 atoms): 39 to 64 s each on one H100.", "HISS single point with a search for lower states in our DFT code, 4 runs (292 atoms): 54 to 97 s each on one H100.", "TASK single point with a search for lower states in our DFT code, 4 runs (292 atoms): 13 to 25 s each on one H100.", "r²SCAN displacements of hydrogen in our DFT code (292 atoms): 330 s on 16 vCPUs (AMD EPYC 9755)."]}